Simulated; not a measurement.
{"formula": "CsK2Sb", "space_group": "Fm-3m", "property": "point defect", "of": {"defect": "Sm on K's site"}, "method": {"name": "DD-RSH-CAM supercell at one k-point, with the atoms held where r²SCAN+rVV10 left them after a search in PBEsol, and corrected for its size, with the 4f electrons of Sm held in the core, as many as Sm³⁺ has", "program": "VASP 6.6.1, with our DFT code for the band gap and the permittivities, and pydefect 0.10.1 for the correction", "known_error": "This sort of defect wasn't checked systematically, but donors' levels deeper than 0.1 eV were 0.4 eV from measured ones on average, and anion vacancies' 0.2 eV; any level at which the 4f shell of Sm gains or loses an electron is missing, and so is any charge that needs one."}, "notes": ["Charges from +2 to 0 were calculated, in a supercell of 48 atoms whose images lie 12.1 Å apart. There, at one mean-value k-point, away from Γ, VASP relaxed 13 defect structures with PBEsol, and then, with r²SCAN+rVV10, the best at each charge that the defect held. A relaxation stops, often at its first step in the second functional, once it is predicted to gain under 4 meV more in the first or 8 meV in the second, and that gain is counted. One that runs out of steps may have up to 50 meV left. The size correction (after Kumagai and Oba) uses a static permittivity of 13.3.", "VASP then ran DD-RSH-CAM on four of the defect's structures and on the perfect cell, with the atoms held. Those are the states that were stable in r²SCAN or might become so, and the hybrid hasn't tested any other charge. The valence-band top is the perfect cell's highest level, moved by r²SCAN's step from its k-point to the true top, and the gap of 2.1 eV is DD-RSH-CAM's by our DFT code. These values leave out spin–orbit coupling, which narrows the ground state's gap by 0.15 eV. DD-RSH-CAM's share of exact exchange falls from 100% at short range to 16% at long range, which is the inverse of the crystal's electronic permittivity, and is half way between at 0.4 Å.", "The remaining notes are on the crystal's structure and ground state.", "The gap in r²SCAN+rVV10 is typically 20 to 30% too narrow, by our tests.", "With spin–orbit coupling a gap in r²SCAN+rVV10 is usually too narrow, so it needn't be nearer the real one than the gap without."], "caution": "Some of these results are doubtful; see the notes after them.", "structure": {"cell": {"a": 8.547}, "sites": [["Cs", "4a", 0, 0, 0], ["K", "8c", 0.25, 0.25, 0.25], ["Sb", "4b", 0.5, 0.5, 0.5]], "relaxed_in": "r²SCAN+rVV10", "starting_structure": "a calculated one from the Materials Project"}, "values": {"stable_charges": null, "transition_levels": null}, "ground_state": {"method": "r²SCAN+rVV10", "program": "our DFT code", "energy_above_hull_meV_per_atom": 0, "magnetic_order": "none"}, "notes_on_the_results": {"notes": ["Its levels in DD-RSH-CAM aren't settled, since not every run finished soundly.", "Counting from the valence-band top, the study from r²SCAN+rVV10's energies, in HSE06's gap of 1.8 eV, has (+2/+1) at 1.24 eV; (+1/0) not settled. That puts (+2/+1) 0.53 eV below HSE06's conduction-band bottom. That study's energy at a charge of +1 isn't plain r²SCAN's, whose self-interaction tends to spread a carrier. The trapped electron's energy is taken from its orbital, as calculated in the same structure without that carrier.", "These further numbers aren't settled. By DD-RSH-CAM's own states, at +2 and 0, (+2/0) lies 0.19 eV below the conduction-band bottom."]}, "run_times": {"this_property": ["Our DFT code, r²SCAN DFPT permittivity and Born charges with their ground state (4 atoms, 5×5×5 k-mesh, further k-points of its own for the field's response): 33 s on 4 vCPUs (AMD EPYC).", "Our DFT code, RPA@r²SCAN dielectric matrix at one q-point with its ground state (4 atoms, 4 k-points, 651 empty bands, 150 eV screening cutoff): 9 s on 16 vCPUs (AMD EPYC).", "Our DFT code, DD-RSH-CAM single point (4 atoms, 4×4×4 k-mesh): 16 s on 16 vCPUs (AMD EPYC).", "Our DFT code, DD-RSH-CAM's screened stand-in single point with band energies (4 atoms, 4×4×4 k-mesh, bands at 1 k-point): 11 s on 16 vCPUs (AMD EPYC).", "Our DFT code, r²SCAN single point, 2 runs (4 atoms): 3 s (4×4×4 k-mesh) and 3 s (6×6×6 k-mesh) on 4 vCPUs (AMD EPYC).", "Our DFT code, r²SCAN single point with band energies, 2 runs (4 atoms, 4×4×4 k-mesh): 3 s (bands at 11 k-points) and 4 s (bands at 32 k-points) on 4 vCPUs (AMD EPYC).", "Our DFT code, HSE06 single point with band energies (4 atoms, 4×4×4 k-mesh, bands at 1 k-point): 14 s on 16 vCPUs (AMD EPYC).", "Our DFT code, r²SCAN single point with band energies (4 atoms, 5×5×5 k-mesh, bands at 4 k-points): 5 s on 4 vCPUs (AMD EPYC).", "Our DFT code, r²SCAN DFPT Γ-point phonons, permittivity and Born charges with their ground state (4 atoms, 5×5×5 k-mesh, further k-points of its own for the field's response): 35 s on 4 vCPUs (AMD EPYC).", "pydefect, finite-size charge corrections, 15 runs: 1 to 4 s each on 4 vCPUs, summing to 32 s.", "Its runs, timed or not, include those on the perfect crystal, and the semilocal search for the defect's structures."]}}